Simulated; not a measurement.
{"formula": "Ni6Rh5Cu", "space_group": "Cmmm", "property": "Bader charges", "method": {"name": "r²SCAN, with Bader's analysis of the density", "program": "our DFT code", "known_error": "In our tests on over 100 crystals, our DFT code's and VASP's mean charges of an element differed by 0.01 e in the median, and by about 0.3 e at most, in perchlorates, where our DFT code's match a calculation with all the electrons."}, "notes": ["Sites are numbered by element in the order of the structure's list, and are given only where an element's atoms differ by 0.05 e or more.", "A Bader charge is not an oxidation state: in a salt it's usually smaller, and in an alloy it also counts how the atoms share the space.", "Our own script averages the atoms' charges, and gives any maximum of the density on a bond between two like atoms of a non-metal or metalloid to those atoms.", "Electrons between the atoms, as in an electride, count as an atom's unless the density has a maximum there.", "The remaining notes are on the crystal's structure and ground state.", "r²SCAN can give a metal moments that are too large, or that the real one lacks, and can choose the wrong order."], "caution": "The crystal's structure or ground state is in some doubt; see the notes after the results.", "values": {"mean_charges_e": {"Ni": 0.16, "Rh": -0.22, "Cu": 0.1}, "charges_of_unlike_sites_e": {"Rh1": -0.18, "Rh2": -0.19, "Rh3": -0.26}, "mean_basin_volumes_Å3": {"Ni": 10.6, "Rh": 14.4, "Cu": 10.9}}, "structure": {"cell": {"a": 3.678, "b": 11.042, "c": 7.222}, "sites": [["Ni", "4k", 0, 0, 0.2521], ["Ni", "8n", 0, 0.3344, 0.2513], ["Rh", "2b", 0.5, 0, 0], ["Rh", "4i", 0, 0.1673, 0], ["Rh", "4j", 0, 0.1655, 0.5], ["Cu", "2c", 0.5, 0, 0.5]], "relaxed_in": "r²SCAN", "starting_structure": "a calculated one from the Alexandria database"}, "ground_state": {"method": "r²SCAN", "program": "our DFT code", "energy_above_hull_meV_per_atom": 33, "magnetic_order": "ferromagnetic"}, "notes_on_the_results": {"notes": ["The remaining notes are on the crystal's structure and ground state.", "The ground state leaves out spin–orbit coupling, which is strong on Rh, and can change or remove the moments, and with them the order and any gap."]}, "run_times": {"this_property": ["Our DFT code, r²SCAN single point with Bader charges (12 atoms, 600 k-points, spin-polarised): 1.8 min on 16 vCPUs (Intel Xeon)."]}}